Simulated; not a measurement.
{"formula": "Pd(IO3)2", "space_group": "Pbca", "property": "the band gap in LAK, TASK, mTASK or HLE17, semilocal stand-ins for a hybrid", "method": {"name": "a meta-GGA made for gaps, starting from the crystal as relaxed in r²SCAN+rVV10", "program": "VASP 6.6.1", "settings": {"functional": "TASK"}, "run_in": "TASK", "in_general": "Each meta-GGA is self-consistent on the ground state's structure and magnetic order, without spin–orbit coupling. Against measured gaps, our mean signed errors for s–p semiconductors and for insulators over 4.5 eV were: TASK +0.1 and −0.5 eV, mTASK +0.4 and +0.5, LAK −0.2 and −2.4, HLE17 −0.3 and −1.7, and r²SCAN −0.6 and −2.5. All were low for oxides with empty d shells, and TASK averaged −0.7 in oxides and fluorides. VASP gives the levels, and our own scripts find the band edges. Any check in GPAW calls Libxc through a wrapper of our own for LAK and HLE17, and makes some of its PAW files afresh."}, "structure": {"cell": {"a": 5.858, "b": 5.947, "c": 14.876}, "sites": [["Pd", "4a", 0, 0, 0], ["I", "8c", 0.0355, 0.076, 0.3482], ["O", "8c", 0.1178, 0.6764, 0.6054], ["O", "8c", 0.1849, -0.0138, 0.4495], ["O", "8c", 0.2429, 0.7216, 0.2853]], "relaxed_in": "r²SCAN+rVV10", "starting_structure": "a measured one from the Crystallography Open Database"}, "values": {"band_gap_in_TASK_in_eV": 1.55, "excess_of_the_least_direct_gap_over_the_band_gap_in_TASK_in_eV": 0.13}, "notes_on_the_results": {"notes": ["Band gap in TASK, by VASP, on the structure that r²SCAN+rVV10 gave: 1.55 eV, indirect, from the zone-boundary point k = (0.5, 0.5, 0.5) to a point near k = (0, 0.21, 0). The least direct gap is 1.67 eV, at a point near k = (0, 0.16, 0). Here k is in the reciprocal axes of the conventional cell.", "Band gap in r²SCAN+rVV10 itself, by our DFT code in the ground state: 1.37 eV, indirect, from the zone-boundary point k = (0.5, 0.5, 0.5) to a point near k = (0, 0.25, 0)."]}, "run_times": {"this_calculation": ["VASP, TASK ground state and band-edge search (36 atoms, 18 k-points): 21 min on 16 vCPUs (Intel Xeon)."]}}